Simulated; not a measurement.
{"formula": "LaPdBi", "space_group": "F-43m", "property": "point defect", "of": {"defect": "N on Bi's site"}, "method": {"name": "r²SCAN+rVV10 supercell at one k-point, searched from several starting structures in PBEsol, corrected for its size, and set against HSE06's band edges", "program": "VASP 6.6.1, with our DFT code for the band edges and the permittivity, and pydefect 0.10.1 for the correction"}, "notes": ["Charges from +2 to −2 were calculated, in a supercell of 48 atoms whose images lie 11.9 Å apart. There, at one mean-value k-point, away from Γ, VASP relaxed 17 defect structures with PBEsol, and then, with r²SCAN+rVV10, the best at each charge that the defect held. A relaxation stops, often at its first step in the second functional, once it is predicted to gain under 4 meV more in the first or 8 meV in the second, and that gain is counted. One that runs out of steps may have up to 50 meV left. The size correction (after Kumagai and Oba) uses a static permittivity of 21.", "N₂ is taken as no richer than at 1000 K and 1 bar, and all else is at 0 K.", "An electron that might trap itself beside it wasn't sought. Only the nearest neighbours are listed, so longer bonds may be left out.", "The remaining notes are on the crystal's structure and ground state.", "The ground state's two gaps alone don't show whether spin–orbit coupling has inverted the bands.", "Without spin–orbit coupling, the gap in r²SCAN+rVV10 of a compound of Pb, Bi or Po can be far wider than the real one, as it is in PbTe and Bi₂Te₃.", "With spin–orbit coupling a gap in r²SCAN+rVV10 is usually too narrow, unless the bands are inverted, so it needn't be nearer the real one than the gap without."], "caution": "Some of these results are doubtful; see the notes after them.", "values": {"host_band_gap_eV": 0.48, "stable_charges": [0], "transition_levels": [], "formation_energy_with_fermi_level_at_valence_band_top_eV": {"+1": 4.23, "0": 3.23}, "formation_energy_with_fermi_level_in_mid_gap_eV": 3.23, "growth_for_these_energies": {"favours_the_defect": "most", "chemical_potentials_from_elements_at_0_K_eV": {"N": -1.03, "Bi": -0.65}, "in_equilibrium_with": ["N₂ gas at 1000 K and 1 bar", "solid LaPd₃ from the Materials Project", "solid La₂PdN₂ from Alexandria"]}}, "structure": {"cell": {"a": 6.888}, "sites": [["La", "4a", 0, 0, 0], ["Pd", "4c", 0.25, 0.25, 0.25], ["Bi", "4b", 0.5, 0.5, 0.5]], "relaxed_in": "r²SCAN+rVV10", "starting_structure": "a calculated one from the Materials Project"}, "ground_state": {"method": "r²SCAN+rVV10", "program": "our DFT code", "energy_above_hull_meV_per_atom": 0, "magnetic_order": "none"}, "notes_on_the_results": {"notes": ["Aligned by the mean electrostatic potential, HSE06's valence-band top lies 0.10 eV below r²SCAN+rVV10's, and its conduction-band bottom 0.02 eV above r²SCAN+rVV10's, whose gap is 0.36 eV with the supercell's settings. These values leave out spin–orbit coupling, which narrows the ground state's gap by 0.19 eV. Unless it is said below, a deep level stays put while those edges move, so its depth changes by that edge's shift.", "The defect is neutral at every Fermi level, with no level in the gap.", "At a charge of 0, it has 3 La at 2.33 to 2.36 Å, where Bi had 4 Pd at 2.98 Å and 6 La at 3.44 Å (of which 3 La are now 4.39 Å away and 4 Pd are now 3.24 to 4.59 Å away), and lies 1.4 Å off the site.", "Much of the conduction-band bottom lies on La, whose 4f levels r²SCAN+rVV10 misplaces, so the defect's levels are less sure than usual.", "With the Fermi level at the valence-band top, the formation energy is 4.71 eV at a charge of +2. By these runs that charge is never stable, and in a larger cell the defect may not keep it."], "on_the_method": {"known_error": "This sort of defect wasn't checked systematically, but donors' levels deeper than 0.1 eV were 0.4 eV from measured ones on average, and anion vacancies' 0.6 eV; formation energies were 0.5 eV off for Schottky and Frenkel pairs, nearly all in halides, and a like calculation of neutral oxygen vacancies was 0.8 eV off."}}, "run_times": {"this_property": ["Our DFT code, r²SCAN single point, 2 runs (3 atoms): 5 s (5×5×5 k-mesh) and 5 s (8×8×8 k-mesh) on 4 vCPUs (AMD EPYC).", "Our DFT code, r²SCAN single point with band energies, 2 runs (3 atoms, 7×7×7 k-mesh): 4 s (bands at 8 k-points) and 7 s (bands at 69 k-points) on 4 vCPUs (AMD EPYC).", "Our DFT code, HSE06 single point with band energies (3 atoms, 6×6×6 k-mesh, bands at 1 k-point): 10 s on 16 vCPUs (AMD EPYC).", "Our DFT code, r²SCAN single point with band energies (3 atoms, 6×6×6 k-mesh, bands at 4 k-points): 3 s on 4 vCPUs (Intel Xeon).", "Our DFT code, r²SCAN DFPT Γ-point phonons, permittivity and Born charges with their ground state (3 atoms, 8×8×8 k-mesh, 12×12×12 k-mesh for the density and further k-points of its own for the field's response): 52 s on 4 vCPUs (Intel Xeon).", "pydefect, finite-size charge corrections, 15 runs: 2 to 3 s each on 4 vCPUs (AMD EPYC), summing to 38 s.", "Its runs, timed or not, include those on the perfect crystal, and any on an element, but not those behind its hull of competing phases."]}}